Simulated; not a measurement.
{"formula": "Zn2FeTaO6", "space_group": "P2_1/m", "property": "relaxed structure and formation energy", "method": {"name": "r²SCAN+U (U = 2.5 eV on Fe)", "program": "dft", "known_error": "On oxides and halides with a U in our tests, it missed measured formation enthalpies by 0.03 eV per atom and volumes by 1% on average. Its competing phases and elements may have used any of our builds. Put on one zero, their energies agreed within 0.13 meV per atom in nine of ten, but about one magnetic run in fifty ended in another state."}, "notes": ["A learned potential took the relaxation's first steps, and DFT finished it. No distortion of lower symmetry was looked for, except any that an order of spins or orbitals brings, so the crystal may be unstable against one.", "The values with spin–orbit coupling rest on a further run, with no atom moved and the spins started along c. All the others leave it out.", "The hull is built from a list of measured and predicted phases of these elements, in the same method. Most of those were relaxed by a learned potential and then loosely by DFT, which in a few left the potential's cell as it was.", "The energies of the metals with a U, and of O₂, F₂ and Cl₂, each have a shift that is fitted to measured formation enthalpies.", "A label such as Zn1 counts that element's sites, in the structure's order.", "The formation energy is relative to hcp Zn, Fe's fitted energy, bcc Ta and O₂'s fitted energy.", "Our list of phases has no other structure of this formula, so none was compared.", "The relaxed crystal is itself among the listed phases, one from the Materials Project.", "Its gap is called direct or indirect in the zone of the magnetic cell, which is twice as large as the crystal's primitive cell and folds its bands.", "In our tests on oxides, the gap in r²SCAN with a U missed measured ones by 0.5 eV on average, and was about as often too wide as too narrow.", "r²SCAN+U can choose the wrong magnetic order, or give one to a crystal that really has none."], "structure": {"cell": {"a": 5.191, "b": 7.609, "c": 5.28, "beta": 90.75}, "sites": [["Zn", "2e", 0.0044, 0.25, 0.4523], ["Zn", "2e", 0.516, 0.25, 0.9819], ["Fe", "2a", 0, 0, 0], ["Ta", "2d", 0.5, 0, 0.5], ["O", "2e", 0.6239, 0.25, 0.5659], ["O", "2e", 0.8852, 0.25, 0.0786], ["O", "4f", 0.1793, 0.0656, 0.6719], ["O", "4f", 0.3337, 0.0646, 0.1788]], "relaxed_in": "r²SCAN+U (U = 2.5 eV on Fe)", "before_relaxation": {"source": "a calculated one from the Alexandria database", "space_group": "P2_1/m", "cell": {"a": 5.259, "b": 7.703, "c": 5.342, "beta": 90.87}, "sites": [["Zn", "2e", 0.0033, 0.25, 0.4545], ["Zn", "2e", 0.5158, 0.25, 0.9858], ["Fe", "2a", 0, 0, 0], ["Ta", "2d", 0.5, 0, 0.5], ["O", "2e", 0.6211, 0.25, 0.5623], ["O", "2e", 0.8853, 0.25, 0.0788], ["O", "4f", 0.1808, 0.0647, 0.6731], ["O", "4f", 0.3319, 0.0632, 0.1798]]}}, "values": {"formation_energy_eV_per_atom": -2.156, "energy_above_hull_meV_per_atom": 85, "band_gap_eV": 2.72, "gap_is_direct": false, "least_direct_gap_eV": 2.74, "density_g_per_cm3": 7.38, "volume_Å3_per_atom": 10.43, "magnetic_order": "antiferromagnetic", "kind_of_order_is_decided_in_this_method": true, "net_moment_μB_per_formula_unit": 0.0, "formation_energy_with_spin_orbit_eV_per_atom": -2.155, "band_gap_with_spin_orbit_eV": 2.71, "dimensions_of_bonding": 3, "is_polar": false, "nearest_neighbours_Å": {"Ta–O": 1.96, "Zn–O": 1.98, "Fe–O": 2.02}, "neighbours": {"Zn1": "8 O (4 at 2.03 to 2.07 and 4 at 2.66 Å)", "Zn2": "8 O (3 at 1.98 to 2.00, 1 at 2.27 and 4 at 2.66 to 2.76 Å) [1 more O at 3.13 Å]", "Fe": "6 O (2 at 2.02 and 4 at 2.04 Å) [FeO₆ octahedron, angles 85 to 95°]", "Ta": "6 O (2 at 1.96, 2 at 1.97 and 2 at 2.04 Å) [TaO₆ octahedron]", "O1": "2 Ta at 2.04 Å and 2 Zn at 2.07 and 2.27 Å", "O2": "2 Zn at 1.98 and 2.06 Å and 2 Fe at 2.04 Å", "O3 and O4": "1 Ta at 1.96 to 1.97 Å, 3 Zn (1 at 2.00 to 2.03 and 2 at 2.66 to 2.76 Å) and 1 Fe at 2.02 to 2.04 Å"}, "shortest_distances_of_other_pairs_Å": {"Zn–Fe": 3.05, "Zn–Ta": 3.18, "Zn–Zn": 3.53, "Fe–Ta": 3.68, "Fe–Fe": 3.8, "Ta–Ta": 3.8}, "lowest_mixture_of_other_formulas": [{"formula": "Zn3Ta2O8", "space_group": "C2/c", "share_of_atoms": 0.65, "formation_energy_eV_per_atom": -2.53, "structure_is_from": "the Materials Project"}, {"formula": "ZnFe2O4", "space_group": "Fd-3m", "share_of_atoms": 0.35, "formation_energy_eV_per_atom": -1.705, "structure_is_from": "the Materials Project"}], "energy_above_that_mixture_meV_per_atom": 85}, "notes_on_the_results": {"notes": ["Through its 8 O, Zn1 shares faces with 2 Fe, edges with 4 Zn and 4 Ta, and corners with 6 Zn and 2 Fe. Through its 8 O, Zn2 shares faces with 2 Ta, edges with 4 Zn and 4 Fe, and corners with 6 Zn and 2 Ta. Through its 6 O, Fe shares faces with 2 Zn, edges with 4 Zn, and corners with 2 Zn, 2 Fe (Fe–O–Fe 138°) and 4 Ta. Through its 6 O, Ta shares faces with 2 Zn, edges with 4 Zn, and corners with 2 Zn, 4 Fe and 2 Ta (Ta–O–Ta 138°).", "Occupations of the d shells' natural orbitals, out of 1 for each spin, with U = 2.5 eV on Fe: Fe, majority 1.00 × 3, 0.99 × 2 and minority 0.27, 0.24, 0.09 × 2, 0.07."]}, "run_times": {"relaxation_and_ground_state": ["The learned potential PET-OMat, first guess at the structure, which DFT may not use (20 atoms): 7 s on 4 vCPUs (Intel Xeon).", "r²SCAN+U single point, 8 runs (20 atoms): from 14 s (54 k-points, light settings) to 26 s (64 k-points, spin-polarised, light settings) on 4 vCPUs, summing to 2.8 min.", "r²SCAN+U single point, 17 runs (spin-polarised): from 7 s (20 atoms, 72 k-points, light settings) to 35 s (40 atoms, 96 k-points) on 16 vCPUs (AMD EPYC), summing to 5.1 min.", "r²SCAN+U relaxation, 2 runs (spin-polarised, 5 steps): 20 s (20 atoms, 54 k-points) and 27 s (40 atoms, 30 k-points) on 16 vCPUs.", "r²SCAN+U single point with band energies, 5 runs (40 atoms, spin-polarised): from 19 s (16 k-points, bands at 13 k-points) to 67 s (96 k-points, bands at 53 k-points) on 16 vCPUs (AMD EPYC), summing to 4.1 min.", "r²SCAN+U+SOC single point with band energies (40 atoms, 16 k-points, bands at 13 k-points): 51 s on 16 vCPUs (AMD EPYC).", "Together these used 3.1 vCPU-hours."]}}